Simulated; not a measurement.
{"material": "amorphous Ge₃₆Sb₂₆Se₃₈", "nominal_atomic_percent": {"Ge": 36.0, "Sb": 26.0, "Se": 38.0}, "how_its_cells_were_made": "A learned potential (a NEP) cooled 6 melts of about 100 atoms (starting temperature 1200 K) at 0.7 K/ps, under 0.3 GPa, and another, PET-MAD, annealed them. VASP, in r²SCAN+rVV10 without spin, then relaxed each glass's atoms and volume at 0 K. The melts were cooled under a load, which was chosen to bring six trial glasses near their measured densities. So fast a quench leaves more disorder than a real glass has, and the composition may really crystallise or unmix.", "cell": "Number 6 of 6. One cell's values scatter about the glass's.", "atoms_in_the_cell": {"Ge": 36, "Sb": 26, "Se": 38}, "structure": {"method": "A learned potential's quench, last relaxed in r²SCAN+rVV10 by our DFT code.", "cubic_cell_side_angstrom": 14.096, "positions_angstrom": {"Ge": [[7.7, 0.19, 9.21], [11.54, 7.46, 5.61], [8.76, 5.35, 1.03], [10.87, 12.95, 1.4], [12.56, 7.62, 0.1], [8.14, 8.96, 13.78], [4.53, 0.73, 10.34], [6.59, 9.45, 10.26], [12.54, 12.98, 4.46], [2.35, 9.82, 4.17], [3.58, 6.74, 2.87], [7.52, 12.87, 2.18], [3.69, 10.56, 7.33], [13.42, 11.32, 2.77], [2.86, 9.34, 10.93], [5.59, 9.61, 3.54], [8.09, 12.27, 6.09], [12.71, 10.12, 9.38], [7.09, 2.61, 12.46], [0.07, 9.15, 3.74], [1.94, 7.47, 7.67], [10.2, 11.99, 7.62], [11.6, 4.41, 12.27], [1.37, 13.56, 9.66], [9.99, 7.14, 13.94], [10.08, 10.05, 3.35], [13.87, 7.24, 2.19], [3.69, 6.96, 10.74], [13.52, 9.0, 12.3], [9.54, 8.38, 6.8], [6.3, 5.59, 0.58], [2.27, 4.76, 3.89], [3.87, 12.91, 3.23], [1.35, 4.53, 0.7], [4.62, 3.2, 9.72], [0.99, 1.88, 11.85]], "Sb": [[5.78, 2.34, 2.34], [9.85, 4.3, 4.89], [12.86, 12.56, 7.15], [13.17, 1.37, 3.57], [12.26, 4.91, 6.3], [3.01, 2.25, 3.22], [5.6, 8.11, 14.03], [4.2, 13.23, 8.1], [4.12, 1.24, 5.81], [11.33, 1.29, 10.17], [8.83, 2.91, 8.55], [1.28, 1.48, 6.29], [2.98, 4.4, 11.53], [13.17, 0.38, 0.83], [4.3, 3.88, 7.1], [4.85, 3.51, 13.67], [8.77, 2.65, 0.68], [10.58, 5.31, 8.68], [13.36, 13.82, 11.49], [1.43, 4.39, 6.44], [12.31, 1.32, 7.41], [12.9, 7.48, 10.24], [7.32, 3.86, 6.17], [8.45, 6.35, 3.46], [7.04, 4.23, 10.37], [10.22, 1.72, 3.64]], "Se": [[0.92, 6.19, 9.55], [11.06, 2.43, 13.48], [12.68, 3.73, 10.29], [0.76, 12.5, 1.31], [13.12, 9.23, 5.91], [3.78, 8.18, 5.08], [7.99, 9.75, 5.6], [10.18, 9.73, 8.68], [2.03, 11.56, 5.72], [11.05, 7.41, 3.25], [8.04, 10.2, 1.83], [9.75, 13.0, 9.81], [3.49, 10.58, 2.18], [11.63, 10.56, 1.28], [8.92, 13.4, 0.15], [4.66, 10.81, 11.18], [5.35, 13.63, 1.26], [6.65, 12.19, 8.34], [8.23, 10.36, 11.91], [5.61, 11.81, 4.67], [14.05, 4.83, 2.88], [1.9, 7.59, 1.17], [9.78, 5.91, 11.86], [5.87, 5.11, 2.97], [6.6, 0.27, 11.64], [13.51, 5.55, 13.23], [9.95, 1.12, 6.29], [1.4, 1.87, 8.87], [10.16, 12.75, 3.84], [4.29, 7.04, 8.44], [8.34, 6.56, 7.73], [6.03, 7.29, 11.59], [11.83, 10.52, 11.68], [1.27, 2.06, 0.27], [1.73, 9.82, 8.82], [1.48, 10.15, 12.69], [7.18, 1.69, 4.59], [2.73, 14.09, 11.79]]}}, "density": {"method": "The volume that VASP's r²SCAN+rVV10 gave after the learned potential's quench.", "known_error": "It was about 4% under the measured density in 32 chalcogenide glasses and films.", "g_per_cm3": 5.21}, "thermal_conductivity": {"method": "Calculated by the harmonic theory of Allen and Feldman, in r²SCAN+rVV10 without spin, by our plane-wave PAW DFT code. That relaxed the cell's atoms again at its volume, to 0.003 eV/Å, and found its force constants by perturbation theory, at 300 eV and Γ. They were interpolated to 4×4×4 wavevectors. The long-ranged forces of the Born charges are left out in this cell, and the levels there are smeared by 0.05 eV. A mode's diffusivity sums its couplings to the others by the heat flux, and we gave that sum's delta function a Gaussian's standard deviation of 0.39 meV, which is four spacings of the lower half of the modes. The modes have Bose–Einstein statistics, and the structure is frozen at every temperature. Anharmonicity, the long free paths of sound waves, any electrons' heat and a film's interfaces are left out.", "known_error": "It usually reads low, and it failed its check on changes. For about 35 chalcogenide glasses and films at room temperature, it gave a median of about 0.75 of the measured value, and 0.6 to 1.15 for eight in ten. Most bulk selenides read about 0.7, as did Ge₂Sb₂Te₅, the best-measured film, while one laboratory's films and two Te-rich glasses mostly read high. It followed the changes among bulk Ge–Ga–Se glasses, but among like tellurides it did worse than assuming none. Other temperatures are unchecked, and many such glasses soften or crystallise below 600 K.", "cautions": ["Some of these results are doubtful; see the notes after them."], "at_300_k_w_per_m_k": 0.181, "along_x_y_and_z_at_300_k_w_per_m_k": [0.2, 0.172, 0.171], "by_temperature_w_per_m_k": {"100 K": 0.165, "150 K": 0.174, "200 K": 0.178, "250 K": 0.18, "300 K": 0.181, "400 K": 0.182, "500 K": 0.183, "600 K": 0.183}, "notes_on_the_results": {"cautions": ["In this cell, some interpolated modes away from Γ are imaginary, and are left out.", "Its response to a field was very uneven, or off by over 10% by the program's estimate, so it was run again without the field."]}}, "run_times": ["r²SCAN+rVV10 relaxation, perturbation theory with a field and Allen–Feldman sums in our DFT code (100 atoms): 960 s on 16 vCPUs (AMD EPYC).", "r²SCAN+rVV10 relaxation, perturbation theory and Allen–Feldman sums in our DFT code (100 atoms): 899 s on 16 vCPUs (AMD EPYC)."]}